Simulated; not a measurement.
{"formula": "Cu2MnSnTeSe3", "space_group": "Cm", "property": "electronic permittivity and Born charges", "method": {"name": "HSE06 perturbation theory, with the ions held, on the structure from r²SCAN+rVV10, in its magnetic order and averaged over that order's domains", "program": "dft", "known_error": "In our tests of HSE06 on 15 magnetic insulators, beside four in which it gave no value or didn't finish, the electronic permittivity was typically 6% from the measured one, and no crystal's mean error was much over 10%, except in two compounds of Eu, whose values were 20 and 51% too high."}, "notes": ["The indices and the reflectance, at normal incidence, hold well below the gap and above the vibrations, and the polarisability is by Clausius and Mossotti's relation. A single permittivity is a mean over directions, and the single index and the reflectance follow from the mean electronic permittivity. The principal indices are listed lowest first, and the birefringence is their spread.", "Tensors have x along a and y in the plane of a and b, and a Born tensor is that of the atom at its site's listed position, with a row for each direction of the field. An element's sites are numbered in the structure's order.", "The structure's stability wasn't tested in HSE06.", "The values leave out spin–orbit coupling.", "The remaining notes are on the crystal's structure and ground state.", "r²SCAN+rVV10 can choose the wrong magnetic order, or give one to a crystal that really has none."], "caution": "Some of these results are doubtful; see the notes after them.", "values": {"electronic_permittivity": 8.8, "refractive_index": 2.97, "principal_refractive_indices": [2.884, 2.945, 3.069], "birefringence": 0.186, "reflectance_below_the_gap": 0.246, "electronic_polarisability_Å3_per_formula_unit": 34.0, "electronic_permittivity_tensor": [[8.72, 0, -0.18], [0, 8.31, 0], [-0.18, 0, 9.37]], "born_charges_e": [{"site": "Cu", "mean": 0.9, "tensor": [[0.98, -0.18, -0.01], [0.13, 0.89, -0.07], [0.02, -0.01, 0.82]]}, {"site": "Mn", "mean": 1.97, "tensor": [[2.08, 0, 0.04], [0, 2.22, 0], [-0.04, 0, 1.61]]}, {"site": "Sn", "mean": 2.89, "tensor": [[2.82, 0, -0.03], [0, 2.89, 0], [0.09, 0, 2.97]]}, {"site": "Te", "mean": -1.31, "tensor": [[-1.81, 0, 0.51], [0, -0.85, 0], [0.15, 0, -1.28]]}, {"site": "Se1", "mean": -1.79, "tensor": [[-2.39, 0, -0.22], [0, -1.24, 0], [0.1, 0, -1.76]]}, {"site": "Se2", "mean": -1.78, "tensor": [[-1.34, -0.05, -0.14], [-0.04, -2.4, 0.35], [-0.17, -0.09, -1.59]]}]}, "structure": {"cell": {"a": 8.263, "b": 8.247, "c": 7.08, "beta": 125.23}, "sites": [["Cu", "4b", 0, 0.2373, 0], ["Mn", "2a", 0.5012, 0, 0.5307], ["Sn", "2a", 0.0159, 0, 0.5142], ["Te", "2a", 0.6082, 0, 0.2331], ["Se", "2a", 0.1284, 0, 0.241], ["Se", "4b", 0.1432, 0.2508, 0.7851]], "relaxed_in": "r²SCAN+rVV10", "starting_structure": "a calculated one from the Open Quantum Materials Database"}, "ground_state": {"method": "r²SCAN+rVV10", "program": "dft", "energy_above_hull_meV_per_atom": 41, "magnetic_order": "antiferromagnetic"}, "notes_on_the_results": {"notes": ["Those differ slightly, which adds to the error of any difference between the runs, and can by itself fail a check.", "The field's first k-mesh was too coarse, so HSE06's response is from a finer one.", "Where the gap without exact exchange is narrow or closed, as it is here, HSE06's electronic permittivity can be far off.", "The remaining notes are on the crystal's structure and ground state.", "The ground state's band edges weren't searched for again with spin–orbit coupling, so its gap with that may be too wide.", "Calculated moments can open a gap as narrow as this crystal's in one that is really a metal, as r²SCAN's do in TaSe₂, though a real gap may also be wider."]}, "run_times": {"this_property": ["HSE06 single point (16 atoms, 24 k-points, spin-polarised): 2.6 min on 16 vCPUs (Intel Xeon).", "HSE06 DFPT permittivity and Born charges with their ground state (16 atoms, 24 k-points, spin-polarised): 1.9 h on 32 vCPUs (Intel Xeon).", "PBEsol+U single point, 4 runs (16 atoms, spin-polarised): from 17 s (18 k-points, light settings) to 1.7 min (32 k-points) on 4 vCPUs (Intel Xeon), summing to 3.4 min.", "PBEsol+U single point (16 atoms, 252 k-points, spin-polarised): 2.1 min on 16 vCPUs (Intel Xeon).", "PBEsol+U search for the lowest filling of the orbitals, 2 runs (16 atoms, 8 k-points, spin-polarised, light settings): 43 s to 1.9 min each on 4 vCPUs (Intel Xeon).", "PBEsol+U single point with band energies, 3 runs (16 atoms, 252 k-points, spin-polarised): from 97 s (bands at 22 k-points) to 4.8 min (bands at 314 k-points) on 16 vCPUs (Intel Xeon), summing to 8.2 min.", "HSE06 DFPT permittivity and Born charges with their ground state (16 atoms, 90 k-points, further k-points of its own for the field's response, spin-polarised): 12 h on 32 vCPUs (Intel Xeon).", "Together these used 434 vCPU-hours."]}}